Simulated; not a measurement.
{"formula": "TiRuAl2", "space_group": "F-43m", "property": "infrared spectrum", "method": {"name": "r²SCAN, from the harmonic vibrations at Γ and the Born charges", "program": "dft", "known_error": "In our tests of r²SCAN on 200 measured infrared and Raman lines of 41 crystals, half of the frequencies were within 1.6% and nine in ten within 7%, soft ones worst, but no intensity was compared with a measurement."}, "notes": ["By symmetry, the optical modes are 3T2, seen in both Raman and infrared spectra.", "The lines are at their harmonic, transverse frequencies. Stability away from Γ wasn't calculated. Intensities are areas, averaged over directions and for a mole of the formula as it's written. A relative one has the largest as 100. Only the main shares of the kinetic energy are given.", "The remaining notes are on the crystal's structure and ground state.", "In an intermetallic compound, boride, carbide or silicide of a transition metal, the gap in r²SCAN can be too wide as well as too narrow."], "structure": {"cell": {"a": 6.117}, "sites": [["Ti", "4a", 0, 0, 0], ["Ru", "4c", 0.25, 0.25, 0.25], ["Al", "4b", 0.5, 0.5, 0.5], ["Al", "4d", 0.75, 0.75, 0.75]], "relaxed_in": "r²SCAN", "starting_structure": "a calculated one from the Open Quantum Materials Database"}, "values": {"infrared_active_lines": 3, "strongest_line_cm-1": 192, "its_intensity_km_per_mol": 3532, "total_intensity_km_per_mol": 3581, "highest_polar_longitudinal_frequency_cm-1": 386, "lines": [{"frequency_cm-1": 192, "symmetry": "T2", "relative_intensity": 100, "raman_active": true, "kinetic_energy": "Ru 48%, Al 35%, Ti 17%"}, {"frequency_cm-1": 293, "symmetry": "T2", "relative_intensity": 1, "raman_active": true, "kinetic_energy": "Al 55%, Ti 45%"}, {"frequency_cm-1": 386, "symmetry": "T2", "relative_intensity": 0, "raman_active": true, "kinetic_energy": "Al 83%"}]}, "ground_state": {"method": "r²SCAN", "program": "dft", "energy_above_hull_meV_per_atom": 67, "magnetic_order": "none"}, "notes_on_the_results": {"notes": ["The Born charges, as means over directions and each element's atoms, are 2.53 for Ti, −7.65 for Ru and 2.56 for Al. A line's dipole needn't follow from the mean Born charges, since their principal values run from 1.98 to 3.14 for Al. A flat surface's strongest phonon polariton, at which the permittivity is −1, lies at 270 cm⁻¹."]}, "run_times": {"this_property": ["r²SCAN DFPT Γ-point phonons, permittivity and Born charges with their ground state (4 atoms, 9×9×9 k-mesh, further k-points of its own for the field's response): 63 s on 4 vCPUs (Intel Xeon)."]}}